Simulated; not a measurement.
{"step": "HN(CH3)2* → N(CH3)2* + H*", "face": "TaSi₂(10-12)", "about": "Part of a network of reactions for the thermal atomic layer deposition of TaSi2 on itself. The slab was cut from the crystal at rev-vdW-DF2's lattice (a = 4.800, c = 6.586 Å), and is 7.6 Å thick, with its lowest 52% of atoms held and Si outermost. In rev-vdW-DF2 it had the lowest surface energy of 24 endings of 6 low-index faces that aren't polar, each in its smallest cell, at chemical potentials midway between those of the film's equilibria with its two neighbouring solids. In rev-vdW-DF2's tests of this slab with Cl, CO and an adatom, a finer k-mesh than the energies' moved an energy of adsorption by up to 0.009 eV (0.6%), a wider cell (where the site was the same) by 0.01 eV (0.7%), and more held layers by 0.06 eV (3.8%), where the percentages are of those energies' mean size.", "method": "Plane-wave PAW DFT in our DFT code. rev-vdW-DF2 made the structures and vibrations, from starts that learned potentials proposed, and r²SCAN+rVV10, optB88-vdW and RPBE are single points on those structures. optB88-vdW is close kin to rev-vdW-DF2, so their agreement shows little, and RPBE has no dispersion, so it binds large fragments too weakly. A star marks what is adsorbed. Each fragment is alone in its cell on a clean face, where a film that grows is crowded and rough. Energies are electronic, with no zero-point energy unless they say so. The slab is Ta27Si60, with its lowest 45 atoms held, in a cell of 1.53 nm² by 25 Å, with a dipole correction. Its k-mesh is 2×2 shifted for structures and 3×3 shifted for energies, which are extrapolated from a Gaussian smearing of 0.2 eV. Each energy had a search for lower electronic states. rev-vdW-DF2's also tested for a magnet, and the other methods have spin only where it found one. Wavenumbers are with the slab held still, so by the reduced mass the stretch of a bond to one of its atoms is too low, by up to about half where that atom is much the lighter. Reactants and products are each at their lowest found, and apart, from runs that aren't among those timed here. Free molecules and solids were relaxed in rev-vdW-DF2 too, in cells and meshes of their own, and each method has one cutoff for them and the slab. Atoms count as bonded within 1.22 times the sum of their covalent radii plus 0.1 Å, and hollows of different stacking aren't told apart.", "search": "The learned potential PET-MAD began 18 scans and 40 guesses with the bonds half made, and refined the lowest, which it also tried at 24 other places. Another learned potential climbed from 32 copies of the lowest tops. DFT tried 4 of the lowest paths, and a lower one may exist. Moves between sites and conformers are taken to be faster than the step. One calculator jumped between all these structures, which is the likely cause of any warning on its trajectory's energy.", "known_errors": ["Against 15 barriers of small molecules on Ru, Rh, Ir and NiAl, derived from measurements (three are those of functionals that match molecular beams, one of them RPBE), the mean absolute error was 0.41 eV (46% of the mean size) in rev-vdW-DF2, 0.50 (55%) in r²SCAN+rVV10, 0.35 (39%) in optB88-vdW and 0.16 (18%) in RPBE. On average rev-vdW-DF2 put the 7 from the gas 0.56 eV (77%) too low, the 5 splittings on the surface 0.29 eV (31%) too low and the 3 recombinations 0.28 eV (22%) too high. In rev-vdW-DF2, 29 differences between them of over 0.2 eV (0.87 on average) were 58% off, and 86% had the right sign. So rev-vdW-DF2 missed our pass mark (0.2 eV and 25%, with differences under 50% off and 85% right in sign). RPBE met it. Trends between faces are barely tested. No measured case had a halogen, a precursor or a large ligand, or was on Mo or a silicide.", "A random 162 steps were searched again on PET-MAD alone, about three times as hard and from another seed. In rev-vdW-DF2 its top was over 0.1 eV lower (about 14% of a typical barrier) in 24, and that much higher in 11. Only 10 of the lower ones were converged saddles that lead to the products, and those were at most 0.5 eV lower.", "As a test of the program alone, VASP made r²SCAN+rVV10 single points on the same structures for 1099 steps of smaller fragments without spin. Its barriers differed from our DFT code's by a mean 0.004 eV (0.6% of their mean size), and by at most 0.03."], "outcome": "The top is a saddle that was converged on DFT's forces, with a negative curvature along its mode. DFT relaxations from its two sides gave the structures before and after it. Those could stop at 0.05 eV/Å, so either may be a shelf and no true minimum.", "top_above_the_reactants_eV": {"rev-vdW-DF2": 0.97, "r²SCAN+rVV10": 1.0, "optB88-vdW": 0.98, "RPBE": 1.17, "range": "0.20 eV, 19% of their mean size (0.03 eV without RPBE)"}, "top_above_the_free_molecule_eV": {"rev-vdW-DF2": -0.22, "r²SCAN+rVV10": -0.3, "optB88-vdW": -0.23, "RPBE": 0.68, "range": "0.98 eV, 274% of their mean size (0.08 eV without RPBE)", "signs": "differ, but only by RPBE's"}, "reaction_energy_eV": {"rev-vdW-DF2": -0.46, "r²SCAN+rVV10": -0.54, "optB88-vdW": -0.44, "RPBE": -0.09, "range": "0.45 eV, 118% of their mean size (0.10 eV without RPBE)", "signs": "agree"}, "rates": {"about": "By transition-state theory, at kT/h over the highest in free energy of the top and the two sides, with no tunnelling, diffusion or count of equivalent paths. Where two fragments meet, a constant is per site, and is to be multiplied by both coverages. The adsorbate's atoms vibrate harmonically on a rigid slab, with imaginary modes and those under 50 cm⁻¹ raised to that, which understates the entropy of what is loosely bound.", "°C": [200, 300, 400], "forward": {"rev-vdW-DF2_zero_point_change_to_the_top_eV": -0.24, "rev-vdW-DF2_prefactor_over_the_top_at_300_°C_per_s": "2.9e+12", "log10_rate_constant_per_s": {"rev-vdW-DF2": [4.7, 6.1, 7.1], "r²SCAN+rVV10": [4.3, 5.8, 6.9], "optB88-vdW": [4.5, 6.0, 7.0], "RPBE": [2.5, 4.3, 5.6], "range": [2.2, 1.8, 1.5], "range_without_RPBE": [0.4, 0.3, 0.2]}}, "backward": {"rev-vdW-DF2_zero_point_change_to_the_top_eV": -0.1, "rev-vdW-DF2_prefactor_over_the_top_at_300_°C_per_s": "6.1e+13", "log10_rate_constant_per_s": {"rev-vdW-DF2": [-0.5, 2.1, 3.9], "r²SCAN+rVV10": [-1.7, 1.1, 3.0], "optB88-vdW": [-0.4, 2.2, 4.0], "RPBE": [1.3, 3.6, 5.2], "range": [3.0, 2.5, 2.2], "range_without_RPBE": [1.3, 1.1, 1.0]}}, "from_the_gas": {"about": "Of an ideal gas that is trapped at every collision, and then either leaves or takes this step, on 15 sites a nm².", "collisions_per_site_and_s_at_10_Pa": [12000.0, 11000.0, 10000.0], "log10_chance_per_collision": {"rev-vdW-DF2": [-0.6, -1.0, -1.4], "r²SCAN+rVV10": [-0.2, -0.5, -0.8], "optB88-vdW": [-0.5, -1.0, -1.3], "RPBE": [-10.0, -8.9, -8.1], "range": [9.8, 8.4, 7.3], "range_without_RPBE": [0.4, 0.5, 0.6]}}}, "in_rev-vdW-DF2": {"apart": {"HN(CH3)2*": "N to 1 Si", "N(CH3)2*": "N to 1 Si and 1 Ta", "H*": "H to 1 Si and 1 Ta"}, "along_the_path": {"before": {"eV_against_the_top_on_the_structures_mesh": -0.89, "parting_N5–H6_Å": 1.04, "bonded": "N to 1 Si"}, "top": {"eV_against_the_top_on_the_structures_mesh": 0.0, "parting_N5–H6_Å": 1.61, "bonded": "N to 1 Si; H to 1 Si"}, "after": {"eV_against_the_top_on_the_structures_mesh": -0.91, "parting_N5–H6_Å": 3.57, "bonded": "N to 1 Si; H to 1 Si and 1 Ta"}}, "at_the_top": {"bonds_to_the_slab_Å": {"N5–Si(s)": [1.83], "H6–Si(s)": [1.7]}, "own_bonds_Å": {"C1–N5": 1.47, "N5–C7": 1.47}, "bader_charge_e": -0.74, "bader_charges_e": {"C1": 0.31, "N5": -1.28, "C7": 0.31}, "work_function_eV": {"clean": 4.94, "with_it": 4.38}, "largest_move_of_a_slab_atom_Å": 0.12, "wavenumbers_cm-1": "930i 73 94 127 171 207 260 267 373 503 748 891 1021 1063 1073 1130 1141 1208 1383 1402 1411 1422 1429 1447 2893 2903 2953 2967 2982 2999", "structure_Å": "C1 0.00 0.00 2.26; H2 -0.67 0.82 2.56; H3 0.86 0.43 1.74; H4 0.36 -0.52 3.17; N5 -0.69 -0.97 1.39; H6 0.25 -2.24 1.08; C7 -1.83 -1.59 2.06; H8 -1.53 -1.97 3.05; H9 -2.21 -2.43 1.46; H10 -2.66 -0.87 2.19; Si(s) -0.82 -0.54 -0.39; Si(s) 0.51 -3.54 0.02"}}, "notes": ["No barrier was sought between the gas and its adsorbed state."], "run_times": ["a search for a fragment's poses with the learned potential PET-MAD (97 atoms): 518 s on 16 vCPUs (AMD EPYC).", "a search for a step's saddles with the learned potential PET-MAD (97 atoms): 788 s on 16 vCPUs (AMD EPYC).", "rev-vdW-DF2 search for a saddle and its ends in our DFT code, with the learned potential PET-MAD choosing the steps, 2 runs (97 atoms): 658 to 1,162 s each on 16 vCPUs (AMD EPYC).", "rev-vdW-DF2 relaxation of a slab in our DFT code (87 atoms): 36 s on 16 vCPUs (AMD EPYC).", "rev-vdW-DF2 single point on a slab in our DFT code, with a search for lower electronic states, 3 runs (87 to 97 atoms): 24 to 576 s each on 16 vCPUs (AMD EPYC, Intel Xeon).", "r²SCAN+rVV10 single point on a slab in our DFT code, with a search for lower electronic states, 2 runs (87 to 97 atoms): 135 to 350 s each on 16 vCPUs (AMD EPYC, Intel Xeon).", "optB88-vdW single point on a slab in our DFT code, with a search for lower electronic states, 2 runs (87 to 97 atoms): 43 to 116 s each on 16 vCPUs (AMD EPYC, Intel Xeon).", "RPBE single point on a slab in our DFT code, with a search for lower electronic states, 2 runs (87 to 97 atoms): 48 to 104 s each on 16 vCPUs (AMD EPYC, Intel Xeon).", "searches for saddles and their ends with a learned potential, and not DFT (97 atoms): 15 s on one shared H100.", "rev-vdW-DF2 force constants of an adsorbate by finite differences in our DFT code, 2 runs (97 atoms): 642 to 1,375 s each on 16 vCPUs (AMD EPYC)."]}